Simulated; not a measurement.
{"formula": "Li8CoN3", "space_group": "C2/m", "property": "electric field gradients and quadrupole couplings", "method": {"name": "r²SCAN", "program": "dft", "known_error": "In our tests on 74 crystals, none a known magnet or with a U, 83 quadrupole couplings lay typically 10% from the measured ones, but small ones can be far off, and in four salts with nearly degenerate d orbitals Fe's Mössbauer splittings were mostly 1.6 to 3 times too large."}, "notes": ["The gradients are for atoms at rest. Vzz is the tensor's principal value of largest size. A coupling is the size of eQVzz/h, for the isotope's tabulated quadrupole moment Q (Stone, IAEA, INDC(NDS)-0833, 2021). A site's number counts its element's sites in the structure's order.", "The gradients are those of the magnetic state, whose order, uneven filling of the orbitals or slight distortion can give a site a gradient or an asymmetry that the structure's symmetry forbids. Where it makes a site's atoms differ, the largest is given. An NQR line leaves out the hyperfine field of that order, which would split it.", "The remaining notes are on the crystal's structure and ground state.", "r²SCAN can choose the wrong magnetic order, or give one to a crystal that really has none."], "caution": "The crystal's structure or ground state is in some doubt; see the notes after the results.", "structure": {"cell": {"a": 9.73, "b": 3.651, "c": 7.341, "beta": 98.59}, "sites": [["Li", "4i", 0.0262, 0, 0.3661], ["Li", "4i", 0.3125, 0, 0.987], ["Li", "4i", 0.3255, 0, 0.3382], ["Li", "4i", 0.3942, 0, 0.7258], ["Co", "2a", 0, 0, 0], ["N", "2d", 0, 0.5, 0.5], ["N", "4i", 0.1587, 0, 0.1618]], "relaxed_in": "r²SCAN", "starting_structure": "a guess, made by putting other elements into another crystal's structure, and relaxing or resizing it with learned potentials"}, "values": {"sites": {"Li1": {"Vzz_1e21_V_per_m2": 0.29, "asymmetry": 0.4, "isotope": "7Li", "quadrupole_coupling_size_MHz": 0.278, "highest_NQR_line_MHz": 0.143}, "Li2": {"Vzz_1e21_V_per_m2": 0.21, "asymmetry": 0.18, "isotope": "7Li", "quadrupole_coupling_size_MHz": 0.2, "highest_NQR_line_MHz": 0.1}, "Li3": {"Vzz_1e21_V_per_m2": -0.7, "asymmetry": 0.0, "isotope": "7Li", "quadrupole_coupling_size_MHz": 0.68, "highest_NQR_line_MHz": 0.34}, "Li4": {"Vzz_1e21_V_per_m2": 0.29, "asymmetry": 0.38, "isotope": "7Li", "quadrupole_coupling_size_MHz": 0.28, "highest_NQR_line_MHz": 0.143}, "Co": {"Vzz_1e21_V_per_m2": -2.19, "asymmetry": 0.48, "Vzz_axis": "towards a neighbouring N", "isotope": "59Co", "quadrupole_coupling_size_MHz": 22.2, "highest_NQR_line_MHz": 4.64}, "N1": {"Vzz_1e21_V_per_m2": 1.36, "asymmetry": 0.66, "isotope": "14N", "quadrupole_coupling_size_MHz": 0.674, "highest_NQR_line_MHz": 0.616}, "N2": {"Vzz_1e21_V_per_m2": -1.14, "asymmetry": 0.1, "isotope": "14N", "quadrupole_coupling_size_MHz": 0.562, "highest_NQR_line_MHz": 0.435}}}, "ground_state": {"method": "r²SCAN", "program": "dft", "energy_above_hull_meV_per_atom": 0, "magnetic_order": "antiferromagnetic"}, "notes_on_the_results": {"notes": ["By Löwdin's projections, Co's d orbitals hold 7.68 electrons, and dxy + dx²−y² − (dxz + dyz)/2 − dz² is +0.90, with z along the axis of Vzz. These counts move charge from anions to cations, so they compare only between sites with like neighbours, and to about 0.03 electron. A positive imbalance makes Vzz more positive, but uneven p orbitals, which aren't counted, often outweigh it.", "The remaining notes are on the crystal's structure and ground state.", "Without a U, the gap in r²SCAN of a compound with moments on an open d shell can be several times too narrow."]}, "run_times": {"this_property": ["r²SCAN single point with electric field gradients (24 atoms, 150 k-points, spin-polarised): 15 s on 16 vCPUs (AMD EPYC).", "r²SCAN single point (24 atoms, 150 k-points, spin-polarised): 51 s on 16 vCPUs (Intel Xeon).", "Together these used 18 vCPU-minutes."]}}